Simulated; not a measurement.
{"formula": "Pd2Pt7CuSb2", "space_group": "Cmmm", "property": "relaxed structure and formation energy", "method": {"name": "r²SCAN", "program": "our DFT code", "known_error": "On alloys and other crystals with few anions or none in our tests, it missed measured formation enthalpies by 0.05 eV per atom and volumes by 1.5% on average. Its competing phases and elements may have used any of our builds. Put on one zero, their energies agreed within 0.13 meV per atom in nine of ten, but about one magnetic run in fifty ended in another state."}, "notes": ["A learned potential took the relaxation's first steps, and DFT finished it. No distortion of lower symmetry was looked for, except any that an order of spins or orbitals brings, so the crystal may be unstable against one.", "The values with spin–orbit coupling rest on a further run, with no atom moved. All the others leave it out. In our tests on six compounds, our DFT code and VASP differed by 0.01 eV per atom on average in the coupling's effect on the formation energy.", "The hull is built from a list of measured and predicted phases of these elements, in the same method. Most of those were relaxed by a learned potential and then loosely by DFT, which in a few left the potential's cell as it was.", "In our tests the cohesive energies of 22 transition metals missed by 0.4 eV per atom on average, and a compound carries its elements' errors in proportion.", "The states at the Fermi level are averaged over about 0.1 eV.", "A label such as Pt1 counts that element's sites, in the structure's order.", "The formation energy is relative to fcc Pd (ferromagnetic in r²SCAN, unlike the real metal; the moments lower that metal by about 10 meV per Pd atom), fcc Pt, fcc Cu and rhombohedral Sb.", "Our list of phases has no other structure of this formula, so none was compared."], "values": {"formation_energy_eV_per_atom": -0.187, "energy_above_hull_meV_per_atom": 76, "cohesive_energy_eV_per_atom": 4.93, "band_gap_eV": 0.0, "states_at_fermi_level_per_eV_per_atom": 0.65, "unenhanced_sommerfeld_coefficient_mJ_per_K2_per_mol_of_atoms": 1.53, "density_g_per_cm3": 16.07, "volume_Å3_per_atom": 16.23, "magnetic_order": "none", "formation_energy_with_spin_orbit_eV_per_atom": -0.165, "band_gap_with_spin_orbit_eV": 0.0, "states_at_fermi_level_with_spin_orbit_per_eV_per_atom": 0.58, "dimensions_of_bonding": 3, "is_polar": false, "nearest_neighbours_Å": {"Pd–Pt": 2.69, "Pt–Cu": 2.73, "Pt–Pt": 2.73, "Pt–Sb": 2.73}, "neighbours": {"Pd": "6 Pt (2 at 2.69 and 4 at 2.83 Å) and 4 Sb (2 at 2.77 and 2 at 2.85 Å)", "Pt1": "8 Pt at 2.73 Å and 4 Cu (2 at 2.77 and 2 at 2.85 Å) [cuboctahedron]", "Pt2": "2 Pd at 2.69 Å, 2 Sb at 2.73 Å and 4 Pt (2 at 2.77, 1 at 2.82 and 1 at 2.87 Å)", "Pt3": "6 Pt (2 at 2.73, 2 at 2.77 and 2 at 2.85 Å), 2 Cu at 2.73 Å, 2 Sb at 2.80 Å and 2 Pd at 2.83 Å [cuboctahedron]", "Cu": "12 Pt (8 at 2.73, 2 at 2.77 and 2 at 2.85 Å) [cuboctahedron]", "Sb": "6 Pt (2 at 2.73 and 4 at 2.80 Å) and 4 Pd (2 at 2.77 and 2 at 2.85 Å)"}, "shortest_distances_of_other_pairs_Å": {"Cu–Sb": 3.86, "Pd–Pd": 3.97, "Cu–Cu": 3.97, "Sb–Sb": 3.97}, "lowest_mixture_of_other_formulas": [{"formula": "Pt5Sb2", "space_group": "Cmcm", "share_of_atoms": 0.365, "formation_energy_eV_per_atom": -0.302, "structure_is_by_analogy": true}, {"formula": "Pt3Cu", "space_group": "Cmmm", "share_of_atoms": 0.26, "formation_energy_eV_per_atom": -0.141, "structure_is_from": "Alexandria"}, {"formula": "Pd8Sb3", "space_group": "R-3c", "share_of_atoms": 0.229, "formation_energy_eV_per_atom": -0.45, "structure_is_from": "the Materials Project"}, {"formula": "Pt7Cu", "space_group": "Fm-3m", "share_of_atoms": 0.146, "formation_energy_eV_per_atom": -0.082, "structure_is_from": "the Materials Project"}], "energy_above_that_mixture_meV_per_atom": 76}, "structure": {"cell": {"a": 5.536, "b": 5.69, "c": 12.367}, "sites": [["Pd", "4k", 0, 0, 0.315], ["Pt", "2a", 0, 0, 0], ["Pt", "4j", 0, 0.2482, 0.5], ["Pt", "8m", 0.25, 0.25, 0.1519], ["Cu", "2b", 0.5, 0, 0], ["Sb", "4l", 0, 0.5, 0.3118]], "relaxed_in": "r²SCAN", "before_relaxation": {"source": "a calculated one from the Alexandria database", "space_group": "Cmmm", "cell": {"a": 5.588, "b": 5.727, "c": 12.522}, "sites": [["Pd", "4k", 0, 0, 0.3147], ["Pt", "2a", 0, 0, 0], ["Pt", "4j", 0, 0.2468, 0.5], ["Pt", "8m", 0.25, 0.25, 0.1516], ["Cu", "2b", 0.5, 0, 0], ["Sb", "4l", 0, 0.5, 0.3123]]}}, "notes_on_the_results": {"notes": ["No lower state came from starting with parallel or opposed spins."]}, "run_times": {"relaxation_and_ground_state": ["The learned potential PET-MAD, first guess at the structure, which DFT may not use (12 atoms): 10 s on 4 vCPUs (AMD EPYC).", "Our DFT code, r²SCAN single point, 5 runs (12 atoms): from 19 s (216 k-points, light settings) to 28 s (252 k-points, light settings) on 4 vCPUs (Intel Xeon), summing to 1.9 min.", "Our DFT code, r²SCAN single point, 8 runs: from 6 s (12 atoms, 216 k-points, spin-polarised, light settings) to 69 s (24 atoms, 126 k-points, spin-polarised, light settings) on 16 vCPUs, summing to 3.0 min.", "Our DFT code, r²SCAN relaxation, 2 runs (12 atoms): 10 s (196 k-points, 6 steps) and 21 s (486 k-points, 3 steps) on 16 vCPUs.", "Our DFT code, r²SCAN single point with band energies (12 atoms, 256 k-points, bands at 213 k-points): 11 s on 16 vCPUs (AMD EPYC).", "Our DFT code, r²SCAN single point with density of states (12 atoms, 128 k-points, 1,024-point k-mesh for the density of states): 12 s on 16 vCPUs (Intel Xeon).", "Our DFT code, r²SCAN+SOC single point with density of states (12 atoms, 128 k-points, 1,024-point k-mesh for the density of states): 2.1 min on 16 vCPUs (Intel Xeon).", "Together these used 1.7 vCPU-hours."]}}